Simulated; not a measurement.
{"material": "amorphous SiO₂/largely crystalline HfO₂ with an oxide layer of 75% Pa and 25% Nb", "family": "dipole layers between amorphous silica and largely crystalline hafnia", "design": {"dopant": "Nb", "codopant": "Pa", "share": 75}, "added_cations_1e14_per_cm2": {"Nb": 1.81, "Pa": 5.44}, "method": "Learned potentials made this structure. NEP89 quenched the two films, and PET-MAD relaxed them, and then, with every mass set to 25 u, melted the middle of the stack at 5000 K, held it at 3200 K for 4.5 ps, cooled it to 1400 K in 9 ps and then to 100 K, and relaxed it. r²SCAN at 500 eV (PAW, Γ point, dipole correction) then relaxed it for up to 12 steps, towards 0.12 eV/Å. Atoms tagged 0 stayed where the potentials put them, and those tagged 2 moved as one body. The undoped stacks' and crystalline oxides' values were calculated beforehand in the DFT code, with the same PAW files. A threshold shift is the vacuum step of a blank, which is the same stack with a layer of HfO₂, less this stack's.", "check_against_measurements": "This method missed its check: for six elements, differences between mean shifts were 0.32 V off, where 0.25 was allowed and predicting no change gives 0.44. That supports a large change's direction, and not its size. The other quantities are unchecked. No measured shift was compared for Nb. No measured shift was compared for Pa.", "limits": "There is no silicon channel, gate metal or fixed charge, and the layer was put at the interface by hand. The potentials have no explicit long-range electrostatics. PET-MAD's energies favour large dipoles more than r²SCAN's do, so it probably exaggerates differences between layers. The slab's free faces can set its gap. The melt's height is fixed by an assumed volume for each oxide, which the added thickness mostly repeats.", "note": "This is one small glass. Its step scatters from glass to glass by 0.6 to 1.2 V, depending on the layer, so only the mean of many is a prediction. A state's shares are as the DFT code divides it among the atoms, and another division would give other shares.", "zero_of_the_shifts": "The blank only adds HfO₂ to HfO₂, which should shift nothing, yet its vacuum step lies 0.26 ± 0.05 V from that of the stack with no layer, for an unknown cause. So the zero of these shifts is unsure by about that much, and those from the blank were mostly more negative than the measured ones. This layer's mean shift is negative from the blank and positive from the stack with no layer, so the calculation doesn't show which way it moves a threshold.", "threshold_shift_of_all_cells_V": {"mean": -0.155, "standard_error": 0.06, "cells": 128, "mean_from_the_stack_with_no_layer": 0.11}, "r2SCAN": {"vacuum_step_hafnia_less_silica_eV": -1.729, "slab_gap_eV": 2.976, "highest_filled_state_shares": {"O": 0.91, "Si": 0.0, "Hf": 0.02, "Pa": 0.06, "Nb": 0.0}, "lowest_empty_state_shares": {"O": 0.1, "Si": 0.0, "Hf": 0.01, "Pa": 0.88, "Nb": 0.01}, "threshold_shift_V": 0.205, "largest_force_left_eV_per_angstrom": 0.085, "dopants": {"Nb": {"effective_coordination_number": 4.57, "oxygen_bond_angstrom": 1.905, "share_of_its_oxygens_on_Si": 0.2, "share_of_its_oxygens_on_Hf": 0.7}, "Pa": {"effective_coordination_number": 4.76, "oxygen_bond_angstrom": 2.14, "share_of_its_oxygens_on_Si": 0.17, "share_of_its_oxygens_on_Hf": 0.77}}, "Si_O_Si_bridges": 43, "oxygens_on_one_Si": 10, "O_O_bonds": 0}, "structure_from_the_learned_potentials": {"cell_angstrom": [10.5, 10.5, 30.0], "elements": "O Si Si O O O Si O O O O Si O Si Si O Si Si O O O Si Si O O O O O O O O O Si O O O Si Si O O O Si O O O O Si O Si O Si O O O O Si O O Si Si O O Si Si O O Si O Si O O O Hf O O Hf O O Hf O O O Hf Hf Hf O O Hf O O Hf O O Hf O O O Hf O O O O O O Hf Hf O O O O O O O O O O O Hf Hf O O O O O O Hf Hf O O Hf O O Hf Hf Hf O O O O Hf O Hf Hf Hf Pa O Pa Pa Nb O O O O O O O O O O O O Pa Pa Pa O Nb O O O O O O", "tags": "1101111001111010111110111011011110010100000000110000011001111100100100001221221122211221221112221111111221112112122212211121221222112222211112211111111111111111111111111111", "positions_angstrom": [[1.455, 2.454, 9.655], [1.778, 8.111, 9.475], [0.545, 3.571, 8.907], [0.308, 2.722, 12.047], [10.148, 4.24, 10.117], [8.246, 2.638, 11.528], [3.672, 2.443, 16.04], [4.433, 6.752, 5.32], [5.133, 9.379, 5.816], [8.555, 9.196, 10.266], [4.831, 5.476, 9.546], [9.36, 7.843, 10.581], [6.782, 9.129, 12.764], [8.955, 9.348, 6.957], [5.459, 8.952, 11.806], [5.259, 4.156, 5.376], [8.941, 5.771, 13.854], [8.098, 8.311, 13.264], [9.047, 7.662, 12.11], [5.672, 1.86, 10.49], [6.033, 3.623, 12.549], [8.358, 6.497, 8.21], [2.613, 9.738, 11.869], [2.569, 5.794, 13.175], [4.153, 3.598, 17.192], [4.256, 7.725, 7.758], [8.783, 6.602, 9.741], [9.135, 4.861, 12.512], [6.817, 6.023, 8.134], [2.895, 9.759, 15.144], [9.098, 9.172, 14.165], [3.369, 5.574, 15.499], [6.03, 0.544, 9.529], [9.848, 2.943, 7.933], [9.446, 10.3, 8.171], [5.711, 9.692, 10.372], [4.066, 5.213, 5.754], [0.934, 1.643, 10.997], [5.896, 3.523, 7.786], [5.955, 1.586, 5.861], [10.474, 4.151, 5.643], [6.244, 3.152, 6.24], [1.408, 8.662, 7.994], [2.59, 8.597, 5.753], [10.284, 9.016, 6.031], [8.441, 7.936, 7.531], [6.668, 3.003, 11.185], [10.18, 0.734, 10.498], [6.064, 0.06, 6.474], [7.864, 3.404, 6.054], [1.165, 8.214, 6.461], [2.559, 4.74, 5.307], [1.379, 4.453, 7.81], [7.608, 0.902, 9.409], [2.122, 0.778, 11.632], [1.242, 4.994, 6.258], [0.971, 6.608, 6.29], [2.511, 6.666, 9.34], [9.558, 3.651, 11.544], [8.978, 0.111, 9.645], [5.147, 7.355, 11.752], [6.949, 4.169, 10.087], [9.262, 3.897, 6.718], [3.867, 6.323, 8.547], [2.692, 9.102, 10.358], [5.434, 0.229, 7.974], [4.122, 8.143, 6.159], [0.419, 7.923, 10.29], [6.134, 4.733, 8.848], [9.126, 5.378, 7.36], [7.634, 10.082, 6.317], [3.843, 5.244, 7.353], [0.562, 9.172, 14.493], [5.56, 7.677, 22.877], [5.559, 10.4, 22.683], [9.292, 4.097, 16.807], [9.06, 7.677, 22.875], [7.312, 5.191, 24.638], [7.419, 7.991, 17.62], [7.306, 5.849, 20.831], [9.062, 10.4, 22.684], [0.309, 2.75, 24.688], [9.06, 3.898, 24.265], [9.192, 5.144, 20.346], [7.426, 1.991, 19.042], [3.809, 5.191, 24.638], [9.058, 2.426, 22.875], [3.884, 7.73, 19.051], [3.809, 7.999, 24.69], [7.309, 2.749, 24.693], [0.073, 2.205, 19.503], [0.645, 3.964, 20.242], [7.237, 8.864, 21.225], [9.061, 9.147, 24.267], [0.31, 7.999, 24.69], [0.31, 10.442, 24.64], [7.673, 6.842, 13.888], [1.995, 5.412, 20.519], [7.542, 2.996, 17.246], [4.133, 1.09, 16.856], [3.92, 1.098, 20.964], [9.34, 5.353, 18.397], [0.353, 0.937, 21.085], [0.309, 5.192, 24.638], [2.06, 3.897, 24.265], [4.944, 5.696, 16.777], [3.835, 6.416, 21.031], [0.634, 0.635, 14.14], [7.31, 10.44, 24.64], [4.847, 5.849, 18.799], [4.483, 2.65, 14.693], [9.061, 5.151, 22.681], [3.473, 3.925, 20.284], [2.06, 10.4, 22.683], [5.56, 5.151, 22.682], [5.56, 2.426, 22.878], [7.26, 0.955, 20.992], [5.56, 3.898, 24.265], [7.309, 6.562, 23.164], [6.576, 9.304, 16.371], [2.01, 1.369, 19.134], [9.427, 7.846, 16.798], [2.06, 2.426, 22.875], [2.414, 9.198, 18.477], [3.81, 2.75, 24.691], [3.809, 1.311, 23.166], [5.443, 5.088, 20.536], [7.31, 7.999, 24.692], [2.059, 5.151, 22.682], [2.06, 9.147, 24.266], [0.222, 6.365, 21.05], [2.049, 6.609, 18.9], [0.309, 6.561, 23.164], [5.561, 9.148, 24.267], [0.308, 1.311, 23.165], [2.059, 7.678, 22.874], [3.81, 10.441, 24.641], [8.755, 3.175, 20.023], [0.575, 9.023, 20.158], [2.142, 10.267, 20.447], [8.833, 8.209, 19.107], [7.309, 1.312, 23.167], [3.809, 6.562, 23.164], [5.689, 9.993, 20.582], [6.679, 2.925, 14.73], [2.075, 2.437, 15.822], [4.049, 2.26, 19.088], [0.543, 8.246, 17.877], [0.422, 1.475, 15.759], [1.471, 7.679, 15.784], [5.727, 0.79, 18.932], [5.824, 4.892, 15.013], [8.521, 4.75, 15.04], [4.153, 9.712, 12.464], [0.008, 2.636, 17.583], [9.396, 2.381, 15.331], [6.832, 6.285, 17.042], [4.262, 7.668, 17.04], [0.626, 4.837, 15.99], [5.943, 3.316, 19.722], [6.633, 1.064, 14.679], [9.023, 9.632, 20.625], [4.642, 5.949, 13.357], [4.673, 9.549, 15.694], [5.859, 8.535, 19.044], [1.573, 5.969, 14.937], [10.36, 6.541, 14.072], [9.057, 0.716, 18.999], [3.809, 9.083, 20.635], [4.883, 7.596, 14.456], [0.364, 10.175, 16.523], [1.608, 8.918, 12.82]]}, "structure_after_r2SCAN": {"cell_angstrom": [10.5, 10.5, 30.0], "elements": "O Si Si O O O Si O O O O Si O Si Si O Si Si O O O Si Si O O O O O O O O O Si O O O Si Si O O O Si O O O O Si O Si O Si O O O O Si O O Si Si O O Si Si O O Si O Si O O O Hf O O Hf O O Hf O O O Hf Hf Hf O O Hf O O Hf O O Hf O O O Hf O O O O O O Hf Hf O O O O O O O O O O O Hf Hf O O O O O O Hf Hf O O Hf O O Hf Hf Hf O O O O Hf O Hf Hf Hf Pa O Pa Pa Nb O O O O O O O O O O O O Pa Pa Pa O Nb O O O O O O", "tags": "1101111001111010111110111011011110010100000000110000011001111100100100001221221122211221221112221111111221112112122212211121221222112222211112211111111111111111111111111111", "positions_angstrom": [[1.456, 2.454, 9.657], [1.781, 8.112, 9.471], [0.545, 3.571, 8.907], [0.305, 2.716, 12.049], [10.143, 4.234, 10.117], [8.251, 2.603, 11.505], [3.647, 2.449, 16.036], [4.433, 6.752, 5.32], [5.133, 9.379, 5.816], [8.568, 9.183, 10.273], [4.833, 5.474, 9.542], [9.37, 7.827, 10.578], [6.795, 9.1, 12.767], [8.955, 9.348, 6.957], [5.474, 8.918, 11.799], [5.259, 4.156, 5.376], [8.949, 5.739, 13.85], [8.122, 8.291, 13.262], [9.045, 7.622, 12.104], [5.668, 1.836, 10.482], [6.06, 3.556, 12.553], [8.358, 6.497, 8.21], [2.631, 9.744, 11.852], [2.552, 5.787, 13.154], [4.101, 3.612, 17.177], [4.256, 7.725, 7.758], [8.792, 6.589, 9.738], [9.09, 4.827, 12.505], [6.817, 6.023, 8.134], [2.925, 9.72, 15.117], [9.145, 9.147, 14.142], [3.404, 5.55, 15.416], [6.033, 0.52, 9.524], [9.848, 2.943, 7.933], [9.446, 10.3, 8.171], [5.732, 9.663, 10.369], [4.066, 5.213, 5.754], [0.938, 1.64, 10.995], [5.896, 3.523, 7.786], [5.955, 1.586, 5.861], [10.474, 4.151, 5.643], [6.244, 3.152, 6.24], [1.408, 8.662, 7.994], [2.59, 8.597, 5.753], [10.284, 9.016, 6.031], [8.441, 7.936, 7.531], [6.677, 2.97, 11.163], [10.191, 0.719, 10.502], [6.064, 0.06, 6.474], [7.864, 3.404, 6.054], [1.165, 8.214, 6.461], [2.559, 4.74, 5.307], [1.379, 4.453, 7.81], [7.609, 0.882, 9.416], [2.132, 0.784, 11.639], [1.242, 4.994, 6.258], [0.971, 6.608, 6.29], [2.517, 6.667, 9.35], [9.55, 3.631, 11.531], [8.986, 0.096, 9.649], [5.139, 7.324, 11.763], [6.945, 4.155, 10.088], [9.262, 3.897, 6.718], [3.867, 6.323, 8.547], [2.699, 9.115, 10.341], [5.434, 0.229, 7.974], [4.122, 8.143, 6.159], [0.43, 7.916, 10.298], [6.134, 4.733, 8.848], [9.126, 5.378, 7.36], [7.634, 10.082, 6.317], [3.843, 5.244, 7.353], [0.615, 9.148, 14.49], [5.587, 7.595, 22.842], [5.586, 10.318, 22.648], [9.316, 4.078, 16.8], [9.086, 7.594, 22.84], [7.338, 5.108, 24.603], [7.461, 7.928, 17.575], [7.327, 5.774, 20.793], [9.089, 10.318, 22.649], [0.336, 2.668, 24.653], [9.086, 3.816, 24.23], [9.224, 5.092, 20.323], [7.44, 1.977, 18.992], [3.836, 5.109, 24.604], [9.084, 2.344, 22.84], [3.904, 7.679, 19.015], [3.836, 7.917, 24.655], [7.336, 2.667, 24.659], [0.107, 2.156, 19.469], [0.667, 3.904, 20.21], [7.278, 8.817, 21.157], [9.088, 9.065, 24.232], [0.337, 7.917, 24.655], [0.337, 10.359, 24.606], [7.706, 6.83, 13.91], [2.026, 5.348, 20.48], [7.555, 2.976, 17.202], [4.08, 1.118, 16.901], [3.943, 1.011, 20.913], [9.411, 5.352, 18.379], [0.348, 0.866, 21.045], [0.335, 5.109, 24.604], [2.087, 3.815, 24.23], [4.974, 5.672, 16.734], [3.854, 6.354, 20.99], [0.641, 0.6, 14.131], [7.336, 10.358, 24.606], [4.874, 5.804, 18.76], [4.513, 2.63, 14.722], [9.088, 5.068, 22.646], [3.506, 3.866, 20.226], [2.087, 10.318, 22.649], [5.587, 5.069, 22.647], [5.587, 2.344, 22.843], [7.308, 0.889, 20.95], [5.587, 3.815, 24.23], [7.336, 6.48, 23.13], [6.591, 9.197, 16.306], [2.03, 1.317, 19.132], [9.43, 7.799, 16.728], [2.087, 2.343, 22.841], [2.424, 9.134, 18.476], [3.837, 2.668, 24.656], [3.836, 1.228, 23.132], [5.461, 5.024, 20.49], [7.337, 7.917, 24.657], [2.086, 5.069, 22.647], [2.087, 9.065, 24.231], [0.26, 6.292, 21.025], [2.06, 6.549, 18.855], [0.336, 6.479, 23.129], [5.587, 9.065, 24.232], [0.335, 1.229, 23.13], [2.086, 7.595, 22.839], [3.836, 10.359, 24.607], [8.774, 3.138, 19.975], [0.572, 8.956, 20.152], [2.155, 10.182, 20.412], [8.878, 8.24, 19.039], [7.336, 1.229, 23.132], [3.836, 6.48, 23.129], [5.696, 9.933, 20.545], [6.702, 2.856, 14.698], [2.064, 2.419, 15.743], [4.06, 2.19, 19.039], [0.54, 8.159, 17.866], [0.416, 1.429, 15.752], [1.468, 7.614, 15.814], [5.752, 0.76, 18.914], [5.837, 4.849, 14.96], [8.545, 4.723, 15.044], [4.174, 9.705, 12.447], [0.042, 2.61, 17.553], [9.383, 2.328, 15.318], [6.878, 6.205, 17.059], [4.29, 7.622, 16.998], [0.651, 4.772, 15.955], [5.951, 3.273, 19.649], [6.532, 0.993, 14.734], [9.028, 9.665, 20.574], [4.624, 5.887, 13.339], [4.717, 9.503, 15.624], [5.877, 8.497, 18.998], [1.58, 5.925, 14.914], [10.392, 6.474, 14.042], [9.073, 0.707, 18.947], [3.835, 9.005, 20.616], [4.879, 7.534, 14.42], [0.393, 10.117, 16.525], [1.631, 8.912, 12.804]]}, "run_times": ["melt and quench of 2 cells with the learned potential PET-MAD, 64 runs (172 atoms): 2,257 to 5,533 s each on 4 vCPUs (AMD EPYC, Intel Xeon).", "r²SCAN relaxation, 128 runs (172 atoms): 308 to 2,374 s each on 16 vCPUs (AMD EPYC, Intel Xeon).", "HSE06 single point, 4 runs (172 atoms): 555 to 691 s each on 16 vCPUs (AMD EPYC)."]}